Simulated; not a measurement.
{"formula": "V3Ga4", "space_group": "P4/nmm", "property": "relaxed structure and formation energy", "method": {"name": "r²SCAN", "program": "dft", "known_error": "On magnetic metals in our tests, it missed measured formation enthalpies by 0.08 eV per atom and volumes by 2% on average. Its competing phases and elements may have used any of our builds. Put on one zero, their energies agreed within 0.13 meV per atom in nine of ten, but about one magnetic run in fifty ended in another state."}, "notes": ["A learned potential took the relaxation's first steps, and DFT finished it. No distortion of lower symmetry was looked for, except any that an order of spins or orbitals brings, so the crystal may be unstable against one.", "The hull is built from a list of measured and predicted phases of these elements, in the same method. Most of those were relaxed by a learned potential and then loosely by DFT, which in a few left the potential's cell as it was.", "In our tests the cohesive energies of 22 transition metals missed by 0.4 eV per atom on average, and a compound carries its elements' errors in proportion.", "The states at the Fermi level are averaged over about 0.1 eV.", "A label such as V1 counts that element's sites, in the structure's order.", "The formation energy is relative to bcc V and α-Ga.", "Our list of phases has no other structure of this formula, so none was compared.", "r²SCAN can give a metal moments that are too large, or that the real one lacks, and can choose the wrong order.", "r²SCAN's large moments on V made several metals' volumes over 5% too large in our tests."], "caution": "Some of these results are doubtful; see the notes after them.", "structure": {"origin_choice": 2, "cell": {"a": 6.34, "c": 10.361}, "sites": [["V", "2a", 0.75, 0.25, 0], ["V", "2b", 0.75, 0.25, 0.5], ["V", "2c", 0.25, 0.25, 0.1282], ["V", "2c", 0.25, 0.25, 0.6348], ["V", "4f", 0.75, 0.25, 0.2496], ["Ga", "8j", 0.0447, 0.0447, 0.3747], ["Ga", "8j", 0.0471, 0.0471, 0.8752]], "relaxed_in": "r²SCAN", "before_relaxation": {"source": "a calculated one from the Alexandria database", "space_group": "I4/mmm", "cell": {"a": 6.32, "c": 5.158}, "sites": [["V", "2a", 0, 0, 0], ["V", "4d", 0, 0.5, 0.25], ["Ga", "8h", 0.2959, 0.2959, 0]]}}, "values": {"formation_energy_eV_per_atom": -0.258, "energy_above_hull_meV_per_atom": 44, "cohesive_energy_eV_per_atom": 3.88, "band_gap_eV": 0.0, "states_at_fermi_level_per_eV_per_atom": 0.33, "unenhanced_sommerfeld_coefficient_mJ_per_K2_per_mol_of_atoms": 0.79, "density_g_per_cm3": 6.89, "volume_Å3_per_atom": 14.87, "magnetic_order": "ferrimagnetic", "kind_of_order_is_decided_in_this_method": true, "net_moment_μB_per_formula_unit": 0.07, "dimensions_of_bonding": 3, "is_polar": false, "nearest_neighbours_Å": {"Ga–Ga": 2.57, "V–V": 2.59, "V–Ga": 2.62}, "neighbours": {"V1, V2 and V5": "2 V at 2.59 Å and 8 Ga at 2.62 Å", "V3 and V4": "12 Ga (4 at 2.64 to 2.66 and 8 at 3.08 to 3.26 Å)", "Ga1 and Ga2": "4 Ga at 2.57 to 2.72 Å and 7 V (5 at 2.62 to 2.66 and 2 at 3.08 to 3.26 Å)"}, "lowest_mixture_of_other_formulas": [{"formula": "VGa", "space_group": "P4/mmm", "share_of_atoms": 0.667, "formation_energy_eV_per_atom": -0.301, "structure_is_by_analogy": true}, {"formula": "V2Ga5", "space_group": "P4/mbm", "share_of_atoms": 0.333, "formation_energy_eV_per_atom": -0.305, "structure_is_from": "the Materials Project"}], "energy_above_that_mixture_meV_per_atom": 44}, "notes_on_the_results": {"notes": ["The crystal's relaxation began in space group I4/mmm with 7 atoms in the primitive cell, and didn't keep that symmetry.", "Against the structure on which the magnetic orders were first compared, the lowest one's relaxation strains the crystal by up to 1.3% and shifts atoms by up to 0.10 Å."]}, "run_times": {"relaxation_and_ground_state": ["The learned potential PET-OMat, first guess at the structure, which DFT may not use (7 atoms): 8 s on 4 vCPUs (Intel Xeon).", "r²SCAN single point, 7 runs: from 11 s (7 atoms, 5×5×5 k-mesh, spin-polarised) to 45 s (7 atoms, 864 k-points, spin-polarised) on 4 vCPUs (Intel Xeon), summing to 2.7 min.", "r²SCAN single point, 7 runs (spin-polarised): from 17 s (14 atoms, 256 k-points, light settings) to 85 s (28 atoms, 216 k-points) on 16 vCPUs (Intel Xeon), summing to 4.2 min.", "r²SCAN relaxation, 4 runs (spin-polarised): from 7 s (7 atoms, 7×7×7 k-mesh, 5 steps) to 1.9 min (28 atoms, 100 k-points, 6 steps) on 16 vCPUs, summing to 2.5 min.", "r²SCAN single point with band energies (28 atoms, 216 k-points, bands at 65 k-points, spin-polarised): 93 s on 16 vCPUs (Intel Xeon).", "Together these used 2.4 vCPU-hours."]}}